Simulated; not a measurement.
{"formula": "Er2Ge2O7", "space_group": "P4_12_12", "property": "band gap under pressure", "method": {"name": "r²SCAN, from cells of slightly less and more volume with the shape and atoms relaxed, at 0 K", "program": "our DFT code", "known_error": "In our tests of r²SCAN on nine mostly stiff crystals without moments, the gap's dE/d ln V was on average 1.0 eV from the measured one and its dE/dP 7 meV per GPa, though a soft crystal's error per GPa can be many times that; none of those tests used our PAW files with 4f in the core."}, "notes": ["With 4f held in the core, the band edges are those of the other electrons, and the real crystal may have a 4f level between them.", "The remaining notes are on the crystal's structure and ground state.", "A real form can lie above another if it is made at high pressure or temperature. DFT can also misrank two forms, as r²SCAN puts rutile above anatase, and hcp Co above bcc.", "Er is calculated as trivalent, with its 4f electrons held in the core, so their moment and levels are left out. Its PAW file is pslibrary's, regenerated with an added f projector that was set by agreement with VASP.", "The gap in r²SCAN is usually too narrow, but the 4f levels that are left out, above all Pr's and Tb's, can really lie inside a wide gap, and make the real one narrower still."], "values": {"gap_slope_with_pressure_meV_per_GPa": 36.9, "gap_slope_with_log_volume_eV": -5.77, "least_direct_gap_slope_with_log_volume_eV": -5.77, "hydrostatic_bulk_modulus_GPa": 157}, "structure": {"cell": {"a": 6.754, "c": 12.304}, "sites": [["Er", "8b", 0.1265, 0.3546, 0.1145], ["Ge", "8b", 0.1005, 0.151, 0.6315], ["O", "4a", 0.8041, 0.8041, 0], ["O", "8b", 0.0342, 0.0778, 0.872], ["O", "8b", 0.0645, 0.6623, 0.179], ["O", "8b", 0.1432, 0.3192, 0.2942]], "relaxed_in": "r²SCAN", "starting_structure": "a measured one from the Crystallography Open Database"}, "ground_state": {"method": "r²SCAN", "program": "our DFT code", "energy_above_hull_meV_per_atom": 16, "band_gap_eV": 4.64, "magnetic_order_without_4f_moments": "none"}, "notes_on_the_results": {"notes": ["With 2% less and more volume (steps of 0.02 in ln V), and the shape and atoms relaxed, the pressure changes by +3.26 and −3.00 GPa, which is a bulk modulus of 157 GPa. Each 1% of volume changes a by 0.34% and c by 0.32%.", "The r²SCAN gap changes by +115 meV when squeezed and by −115 meV when stretched, so dE/d ln V is −5.77 eV and dE/dP is 36.9 meV per GPa.", "The gap stays direct, so the least direct gap has nearly the same slope.", "The remaining notes are on the crystal's structure and ground state.", "The crystal lies 16 meV per atom above another structure of this formula, one built by analogy with a form of Ho₂Ge₂O₇, in space group Fd-3m."]}, "run_times": {"this_property": ["Our DFT code, r²SCAN relaxation in a fixed cell, 5 runs (44 atoms, 64 k-points): from 31 s (2 steps) to 1.7 min (5 steps) on 16 vCPUs (Intel Xeon), summing to 5.4 min.", "Our DFT code, r²SCAN single point with band energies, 3 runs (44 atoms, 16 k-points, bands at 21 k-points): 17 to 29 s each on 16 vCPUs (Intel Xeon), summing to 72 s.", "Together these used 1.8 vCPU-hours."]}}